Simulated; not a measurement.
{"formula": "MgGaRhO4", "space_group": "P4_122", "property": "relaxed structure and formation energy", "method": {"name": "r²SCAN", "program": "dft", "known_error": "On oxides and halides in our tests, it missed measured formation enthalpies by 0.07 eV per atom and volumes by 1% on average. Its competing phases and elements may have used any of our builds. Put on one zero, their energies agreed within 0.13 meV per atom in nine of ten, but about one magnetic run in fifty ended in another state."}, "notes": ["A learned potential took the relaxation's first steps, and DFT finished it. No distortion of lower symmetry was looked for, except any that an order of spins or orbitals brings, so the crystal may be unstable against one.", "The hull is built from a list of measured and predicted phases of these elements, in the same method. Most of those were relaxed by a learned potential and then loosely by DFT, which in a few left the potential's cell as it was.", "In our tests the cohesive energies of 22 transition metals missed by 0.4 eV per atom on average, and a compound carries its elements' errors in proportion.", "A label such as O1 counts that element's sites, in the structure's order.", "Our list of phases has no other structure of this formula, so none was compared.", "In our tests on compounds of Rh, Ir, Pd, Pt or Au with oxygen or a halogen, the gap in r²SCAN was typically 30 to 50% narrower than HSE06's, which may itself be too wide."], "values": {"formation_energy_eV_per_atom": -1.963, "energy_above_hull_meV_per_atom": 0, "cohesive_energy_eV_per_atom": 5.01, "band_gap_eV": 1.59, "gap_is_direct": true, "least_direct_gap_eV": 1.59, "density_g_per_cm3": 5.92, "volume_Å3_per_atom": 10.45, "magnetic_order": "none", "dimensions_of_bonding": 3, "is_polar": false, "nearest_neighbours_Å": {"Ga–O": 1.86, "Rh–O": 2.04, "Mg–O": 2.05}, "neighbours": {"Mg": "6 O (2 at 2.05, 2 at 2.06 and 2 at 2.07 Å) [MgO₆ octahedron]", "Ga": "4 O (2 at 1.86 and 2 at 1.89 Å) [GaO₄ tetrahedron]", "Rh": "6 O (2 at 2.04, 2 at 2.05 and 2 at 2.06 Å) [RhO₆ octahedron, angles 87 to 93°]", "O1": "1 Ga at 1.86 Å, 1 Rh at 2.04 Å and 2 Mg at 2.05 and 2.06 Å", "O2": "1 Ga at 1.89 Å, 2 Rh at 2.05 and 2.06 Å and 1 Mg at 2.07 Å"}, "shortest_distances_of_other_pairs_Å": {"Mg–Mg": 2.93, "Mg–Rh": 2.96, "Rh–Rh": 2.99, "Ga–Rh": 3.44, "Mg–Ga": 3.45, "Ga–Ga": 3.61}, "lowest_mixture_of_other_formulas": [{"formula": "MgGa2O4", "space_group": "P4_122", "share_of_atoms": 0.5, "formation_energy_eV_per_atom": -2.393, "structure_is_from": "OQMD"}, {"formula": "MgRh2O4", "space_group": "Fd-3m", "share_of_atoms": 0.5, "formation_energy_eV_per_atom": -1.496, "structure_is_from": "the Materials Project"}], "energy_above_that_mixture_meV_per_atom": -18}, "structure": {"cell": {"a": 5.912, "c": 8.371}, "sites": [["Mg", "4a", 0, 0.2446, 0], ["Ga", "4c", 0.2513, 0.2513, 0.375], ["Rh", "4b", 0.5, 0.2449, 0], ["O", "8d", 0.0048, 0.2516, 0.7535], ["O", "8d", 0.2509, 0.4886, 0.9944]], "relaxed_in": "r²SCAN", "before_relaxation": {"source": "a calculated one from the Open Quantum Materials Database", "space_group": "P4_122", "cell": {"a": 5.909, "c": 8.354}, "sites": [["Mg", "4a", 0, 0.2437, 0], ["Ga", "4c", 0.2514, 0.2514, 0.375], ["Rh", "4b", 0.5, 0.2437, 0], ["O", "8d", 0.0042, 0.2495, 0.7546], ["O", "8d", 0.2488, 0.4867, 0.9954]]}}, "notes_on_the_results": {"notes": ["Through its 6 O, Mg shares edges with 2 Mg and 4 Rh, and corners with 6 Ga. Through its 4 O, Ga shares corners with 6 Mg and 6 Rh. Through its 6 O, Rh shares edges with 4 Mg and 2 Rh, and corners with 6 Ga.", "The formation energy is relative to hcp Mg, α-Ga, fcc Rh and O₂ molecules.", "The relaxed crystal is itself among the listed phases, one from OQMD.", "No moments survive from a start with parallel spins.", "The band gap is direct, at M."]}, "run_times": {"relaxation_and_ground_state": ["The learned potential PET-MAD, first guess at the structure, which DFT may not use (28 atoms): 13 s on 4 vCPUs (AMD EPYC).", "r²SCAN single point, 2 runs (28 atoms): 27 s (36 k-points, spin-polarised) and 32 s (150 k-points) on 4 vCPUs (AMD EPYC).", "r²SCAN relaxation (28 atoms, 36 k-points, 5 steps): 12 s on 16 vCPUs (Intel Xeon).", "r²SCAN single point with band energies (28 atoms, 36 k-points, bands at 65 k-points): 18 s on 16 vCPUs (Intel Xeon).", "r²SCAN single point with band energies, 2 runs (28 atoms, 36 k-points): 21 s (bands at 12 k-points) and 30 s (bands at 19 k-points) on 4 vCPUs (AMD EPYC).", "Together these used 16 vCPU-minutes."]}}